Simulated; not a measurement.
{"formula": "Sc3Ru2Zn", "space_group": "P-3m1", "property": "relaxed structure and formation energy", "method": {"name": "r²SCAN", "program": "dft", "known_error": "On alloys and other crystals with few anions or none in our tests, it missed measured formation enthalpies by 0.05 eV per atom and volumes by 1.5% on average. Its competing phases and elements may have used any of our builds. Put on one zero, their energies agreed within 0.13 meV per atom in nine of ten, but about one magnetic run in fifty ended in another state."}, "notes": ["A learned potential took the relaxation's first steps, and DFT finished it. No distortion of lower symmetry was looked for, except any that an order of spins or orbitals brings, so the crystal may be unstable against one.", "The hull is built from a list of measured and predicted phases of these elements, in the same method. Most of those were relaxed by a learned potential and then loosely by DFT, which in a few left the potential's cell as it was.", "In our tests the cohesive energies of 22 transition metals missed by 0.4 eV per atom on average, and a compound carries its elements' errors in proportion.", "The states at the Fermi level are averaged over about 0.1 eV.", "A label such as Sc1 counts that element's sites, in the structure's order.", "The formation energy is relative to hcp Sc (ferromagnetic in r²SCAN, unlike the real metal; the moments lower that metal by about 40 meV per Sc atom), hcp Ru and hcp Zn."], "caution": "Some of these results are doubtful; see the notes after them.", "structure": {"cell": {"a": 4.577, "c": 11.152}, "sites": [["Sc", "2c", 0, 0, 0.2414], ["Sc", "2d", "1/3", "2/3", 0.0758], ["Sc", "2d", "1/3", "2/3", 0.5842], ["Ru", "1a", 0, 0, 0], ["Ru", "1b", 0, 0, 0.5], ["Ru", "2d", "1/3", "2/3", 0.8292], ["Zn", "2d", "1/3", "2/3", 0.327]], "relaxed_in": "r²SCAN", "before_relaxation": {"source": "a guess, made by putting other elements into another crystal's structure, and relaxing or resizing it with learned potentials", "space_group": "P-3m1", "cell": {"a": 4.561, "c": 11.174}, "sites": [["Sc", "2c", 0, 0, 0.2422], ["Sc", "2d", "1/3", "2/3", 0.0764], ["Sc", "2d", "1/3", "2/3", 0.5839], ["Ru", "1a", 0, 0, 0], ["Ru", "1b", 0, 0, 0.5], ["Ru", "2d", "1/3", "2/3", 0.827], ["Zn", "2d", "1/3", "2/3", 0.3278]]}}, "values": {"formation_energy_eV_per_atom": -0.566, "energy_above_hull_meV_per_atom": 11, "cohesive_energy_eV_per_atom": 4.92, "band_gap_eV": 0.0, "states_at_fermi_level_per_eV_per_atom": 0.42, "unenhanced_sommerfeld_coefficient_mJ_per_K2_per_mol_of_atoms": 0.99, "density_g_per_cm3": 6.61, "volume_Å3_per_atom": 16.86, "magnetic_order": "none", "dimensions_of_bonding": 3, "is_polar": false, "nearest_neighbours_Å": {"Sc–Ru": 2.69, "Sc–Zn": 2.8}, "neighbours": {"Sc1": "5 Ru (1 at 2.69, 3 at 2.76 and 1 at 2.88 Å), 3 Zn at 2.81 Å and 6 Sc (3 at 3.22 and 3 at 3.28 Å)", "Sc2": "7 Ru (1 at 2.75, 3 at 2.77 and 3 at 2.85 Å), 1 Zn at 2.80 Å and 6 Sc (3 at 3.14 and 3 at 3.22 Å)", "Sc3": "4 Ru (1 at 2.73 and 3 at 2.80 Å), 4 Zn (3 at 2.82 and 1 at 2.87 Å) and 6 Sc (3 at 3.24 and 3 at 3.28 Å)", "Ru1": "8 Sc (2 at 2.69 and 6 at 2.77 Å) [cube]", "Ru2": "8 Sc (6 at 2.80 and 2 at 2.88 Å) and 6 Zn at 3.27 Å", "Ru3": "8 Sc at 2.73 to 2.85 Å and 3 Zn at 3.16 Å", "Zn": "8 Sc at 2.80 to 2.87 Å and 6 Ru (3 at 3.16 and 3 at 3.27 Å)"}, "shortest_distances_of_other_pairs_Å": {"Ru–Ru": 3.26}, "lowest_mixture_of_other_formulas": [{"formula": "Sc6Ru5Zn", "space_group": "Immm", "share_of_atoms": 0.5, "formation_energy_eV_per_atom": -0.591, "structure_is_from": "Alexandria"}, {"formula": "Sc2RuZn", "space_group": "P4/mmm", "share_of_atoms": 0.5, "formation_energy_eV_per_atom": -0.561, "structure_is_by_analogy": true}], "energy_above_that_mixture_meV_per_atom": 11}, "notes_on_the_results": {"notes": ["Another structure of this formula, one built by analogy with a form of Sc₃MgRu₂, in space group P4/mmm, lies 9 meV per atom below the crystal. That structure has a formation energy of −0.575 eV per atom and 17.1 Å³ per atom, and is listed with 6 atoms in its primitive cell. On its own mesh of k-points, that structure's gap is zero in r²SCAN.", "The relaxed crystal is itself among the listed phases, one built by analogy with a form of Sc₃Pt₂Zn.", "No lower state came from starting with parallel spins."]}, "run_times": {"relaxation_and_ground_state": ["The learned potential PET-MAD, first guess at the structure, which DFT may not use (12 atoms): 10 s on 4 vCPUs (AMD EPYC).", "r²SCAN single point, 5 runs (12 atoms): from 15 s (243 k-points, light settings) to 28 s (605 k-points) on 4 vCPUs (Intel Xeon), summing to 1.8 min.", "r²SCAN relaxation (12 atoms, 243 k-points, 5 steps): 11 s on 16 vCPUs (Intel Xeon).", "r²SCAN single point with band energies (12 atoms, 243 k-points, bands at 139 k-points): 20 s on 16 vCPUs (Intel Xeon).", "Together these used 16 vCPU-minutes."]}}